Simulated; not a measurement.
{"formula": "Ba3SrAu2", "space_group": "C2/m", "property": "electric field gradients and quadrupole couplings", "method": {"name": "r²SCAN+rVV10", "program": "dft", "known_error": "These runs use the DFT code's usual PAW data, as the ground state did."}, "notes": ["The gradients are for atoms at rest. Vzz is the tensor's principal value of largest size. A coupling is the size of eQVzz/h, for the isotope's tabulated quadrupole moment Q (Stone, IAEA, INDC(NDS)-0833, 2021). A site's number counts its element's sites in the structure's order.", "Spin–orbit coupling is left out, which can move the gradients at and beside Au. In our tests it moved some heavy elements' by next to nothing, and Bi's in Bi₂Se₃ by over half.", "The gradients are those of the magnetic state, whose order, uneven filling of the orbitals or slight distortion can give a site a gradient or an asymmetry that the structure's symmetry forbids. Where it makes a site's atoms differ, the largest is given. An NQR line leaves out the hyperfine field of that order, which would split it."], "caution": "Some of these results are doubtful; see the notes after them.", "values": {"sites": {"Ba1": {"Vzz_1e21_V_per_m2": 1.38, "asymmetry": 0.0, "isotope": "137Ba", "quadrupole_coupling_size_MHz": 7.89, "highest_NQR_line_MHz": 3.95}, "Ba2": {"Vzz_1e21_V_per_m2": 1.87, "asymmetry": 0.89, "isotope": "137Ba", "quadrupole_coupling_size_MHz": 10.7, "highest_NQR_line_MHz": 5.99}, "Ba3": {"Vzz_1e21_V_per_m2": 1.82, "asymmetry": 0.2, "isotope": "137Ba", "quadrupole_coupling_size_MHz": 10.4, "highest_NQR_line_MHz": 5.24}, "Sr": {"Vzz_1e21_V_per_m2": 0.99, "asymmetry": 0.04, "isotope": "87Sr", "quadrupole_coupling_size_MHz": 7.28, "highest_NQR_line_MHz": 1.21}, "Au1": {"Vzz_1e21_V_per_m2": 6.54, "asymmetry": 0.03, "Vzz_axis": "towards a neighbouring Ba", "isotope": "197Au", "quadrupole_coupling_size_MHz": 86.4, "highest_NQR_line_MHz": 43.2}, "Au2": {"Vzz_1e21_V_per_m2": -8.79, "asymmetry": 0.16, "Vzz_axis": "along its bonds to Ba and Sr", "isotope": "197Au", "quadrupole_coupling_size_MHz": 116, "highest_NQR_line_MHz": 58.4}}}, "structure": {"cell": {"a": 20.11, "b": 4.652, "c": 14.93, "beta": 127.53}, "sites": [["Ba", "4i", 0.0591, 0, 0.1892], ["Ba", "4i", 0.1863, 0, 0.559], ["Ba", "4i", 0.3089, 0, 0.9402], ["Sr", "4i", 0.442, 0, 0.3088], ["Au", "4i", 0.123, 0, 0.8684], ["Au", "4i", 0.3758, 0, 0.6257]], "relaxed_in": "r²SCAN+rVV10", "starting_structure": "a calculated one from the Alexandria database"}, "ground_state": {"method": "r²SCAN+rVV10", "program": "dft", "energy_above_hull_meV_per_atom": 30, "magnetic_order": "ferromagnetic", "kind_of_order_is_decided_in_this_method": false}, "notes_on_the_results": {"notes": ["By Löwdin's projections in the DFT code, Au1's d orbitals hold 9.68 electrons, and dxy + dx²−y² − (dxz + dyz)/2 − dz² is +0.01, with z along the axis of Vzz; Au2's d orbitals hold 9.68 electrons, and dxy + dx²−y² − (dxz + dyz)/2 − dz² is −0.01, with z along the axis of Vzz. These counts move charge from anions to cations, so they compare only between sites with like neighbours, and to about 0.03 electron. A positive imbalance makes Vzz more positive, but uneven p orbitals, which aren't counted, often outweigh it.", "The gradient at Au1 and Au2 is less sure than the known error says. Those of linear gold(I) were 11 to 38% too small, and those of square-planar gold(III) up to 1.9 mm/s off, most of all where the measured one is near zero.", "At Ba1, Ba2, Ba3 and Sr, a coarser mesh of k-points may change the gradient by up to a quarter, or by 0.04 × 10²¹ V/m² where it is small.", "Where the asymmetry is near 1, Vzz's sign and axis say little.", "The remaining notes are on the crystal's structure and ground state.", "The magnetic order is undecided, since no order with opposed spins was tried. DFT often gives a metal weak moments that the real one lacks, so this one's may not be real."]}, "run_times": {"this_property": ["r²SCAN+rVV10 single point with electric field gradients (12 atoms, 400 k-points, spin-polarised): 5.1 min on 16 vCPUs (Intel Xeon).", "r²SCAN+rVV10 single point with electric field gradients on a coarser k-mesh as a check (12 atoms, 192 k-points, spin-polarised): 4.5 min on 16 vCPUs (Intel Xeon).", "r²SCAN+rVV10 single point (12 atoms, 192 k-points, spin-polarised): 19 min on 16 vCPUs (AMD EPYC).", "Together these used 7.6 vCPU-hours."]}}